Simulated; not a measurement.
{"formula": "BeSO4", "space_group": "I-4", "property": "relaxed structure and ground state", "method": {"name": "PBEsol", "program": "VASP 6.6.1", "in_general": "The crystal is relaxed with density functional theory in VASP, a plane-wave PAW code, using PBEsol, a GGA functional, with spin. DFT starts from a learned potential's guess (PET-MAD or PET-OMat) where that lies near the starting structure, and from the starting structure too where the guess goes far. A few collinear magnetic orders are tried wherever a moment survives, and the relaxation keeps the starting symmetry unless such an order lowers it. All this is at 0 K, for perfectly ordered crystals, without zero-point energy, spin–orbit coupling, a Hubbard U or long-range dispersion forces. VASP gives the energies, forces and stresses, and our own optimiser moves the atoms and the cell, with the stress corrected for the finite cutoff."}, "structure": {"cell": {"a": 4.537, "c": 6.927}, "sites": [["Be", "2a", 0, 0, 0], ["S", "2c", 0, 0.5, 0.25], ["O", "8g", 0.1345, 0.266, 0.1298]], "relaxed_in": "PBEsol", "starting_structure": "a measured one from the Crystallography Open Database", "before_relaxation": {"space_group": "I-4", "cell": {"a": 4.49, "c": 6.9}, "sites": [["Be", "2a", 0, 0, 0], ["S", "2c", 0, 0.5, 0.25], ["O", "8g", 0.128, 0.266, 0.12]]}}, "values": {"volume_Å3_per_atom": 11.88, "density_g_per_cm3": 2.45, "formation_energy_eV_per_atom": -1.915, "band_gap_eV": 6.97, "least_direct_gap_eV": 7.15, "magnetic_order": "none"}, "measured": ["Measured at an unlisted temperature: a = 4.490 Å and c = 6.900 Å (Tschermaks Mineralogische und Petrographische Mitteilungen 5, 227, 1955; COD 1528540). The relaxed volume is 2.5% larger. In the measured cell, the relaxed fractional coordinates put every atom within 0.08 Å of its measured place. One Be atom's 4 nearest O in the measured crystal lie at a mean of 1.56 Å, and in the relaxed one the same atoms lie at a mean of 1.62 Å. Either the calculation or the measurement may be at fault, since published coordinates are often much less sure than the cell."], "notes_on_the_results": {"notes": ["Relaxed BeSO₄: space group I-4, 6 atoms in the primitive cell, 11.88 Å³ per atom, 2.45 g/cm³", "Neighbours: Be has 4 O at 1.62 Å [BeO₄ tetrahedron]. S has 4 O at 1.48 Å. O has 1 S at 1.48 Å and 1 Be at 1.62 Å.", "Formation energy: −1.915 eV per atom, from hcp Be (space group P6_3/mmc), orthorhombic S₈ (space group Fddd) and O₂ molecules.", "Magnetism: no moments survive from a start with parallel spins.", "Band gap (PBEsol): 6.97 eV, indirect, from the zone-boundary point k = (0.5, 0, 0.5) to Γ. The least direct gap is 7.15 eV, at Γ. Here k is in the reciprocal axes of the conventional cell."]}, "run_times": {"this_calculation": ["VASP, PBEsol single point, 2 runs (6 atoms): 12 s (4×4×4 k-mesh, spin-polarised, light settings) and 15 s (300 k-points) on 16 vCPUs (AMD EPYC).", "The learned potential PET-OMat, finite-difference Hessian to precondition DFT's relaxation (6 atoms): 8 s on 4 vCPUs (AMD EPYC).", "VASP, PBEsol relaxation (6 atoms, 4×4×4 k-mesh, 3 steps): 23 s on 16 vCPUs (AMD EPYC).", "VASP, PBEsol single point with band energies (6 atoms, 5×5×5 k-mesh, bands at 154 k-points): 21 s on 16 vCPUs (AMD EPYC).", "Together these used 19 vCPU-minutes."]}}